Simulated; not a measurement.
{"material": "amorphous SiO₂/largely crystalline HfO₂ with an oxide layer of 75% Ba and 25% Ca", "family": "dipole layers between amorphous silica and largely crystalline hafnia", "design": {"dopant": "Ca", "codopant": "Ba", "share": 75}, "added_cations_1e14_per_cm2": {"Ba": 5.44, "Ca": 1.81}, "method": "Learned potentials made this structure. NEP89 quenched the two films, and PET-MAD relaxed them, and then, with every mass set to 25 u, melted the middle of the stack at 5000 K, held it at 3200 K for 4.5 ps, cooled it to 1400 K in 9 ps and then to 100 K, and relaxed it. r²SCAN at 500 eV (PAW, Γ point, dipole correction) then relaxed it for up to 12 steps, towards 0.12 eV/Å. Atoms tagged 0 stayed where the potentials put them, and those tagged 2 moved as one body. The undoped stacks' and crystalline oxides' values were calculated beforehand in the DFT code, with the same PAW files. A threshold shift is the vacuum step of a blank, which is the same stack with a layer of HfO₂, less this stack's.", "check_against_measurements": "This method missed its check: for six elements, differences between mean shifts were 0.32 V off, where 0.25 was allowed and predicting no change gives 0.44. That supports a large change's direction, and not its size. The other quantities are unchecked. No measured shift was compared for Ba. No measured shift was compared for Ca.", "limits": "There is no silicon channel, gate metal or fixed charge, and the layer was put at the interface by hand. The potentials have no explicit long-range electrostatics. PET-MAD's energies favour large dipoles more than r²SCAN's do, so it probably exaggerates differences between layers. The slab's free faces can set its gap. The melt's height is fixed by an assumed volume for each oxide, which the added thickness mostly repeats.", "note": "This is one small glass. Its step scatters from glass to glass by 0.6 to 1.2 V, depending on the layer, so only the mean of many is a prediction. A state's shares are as the DFT code divides it among the atoms, and another division would give other shares.", "zero_of_the_shifts": "The blank only adds HfO₂ to HfO₂, which should shift nothing, yet its vacuum step lies 0.26 ± 0.05 V from that of the stack with no layer, for an unknown cause. So the zero of these shifts is unsure by about that much, and those from the blank were mostly more negative than the measured ones.", "threshold_shift_of_all_cells_V": {"mean": -1.33, "standard_error": 0.085, "cells": 128, "mean_from_the_stack_with_no_layer": -1.065}, "r2SCAN": {"vacuum_step_hafnia_less_silica_eV": -0.82, "slab_gap_eV": 3.808, "highest_filled_state_shares": {"O": 0.94, "Si": 0.04, "Hf": 0.0, "Ba": 0.01, "Ca": 0.0}, "lowest_empty_state_shares": {"O": 0.54, "Si": 0.02, "Hf": 0.12, "Ba": 0.16, "Ca": 0.15}, "threshold_shift_V": 0.046, "largest_force_left_eV_per_angstrom": 0.397, "dopants": {"Ba": {"effective_coordination_number": 5.95, "oxygen_bond_angstrom": 2.713, "share_of_its_oxygens_on_Si": 0.61, "share_of_its_oxygens_on_Hf": 0.39}, "Ca": {"effective_coordination_number": 5.28, "oxygen_bond_angstrom": 2.35, "share_of_its_oxygens_on_Si": 0.18, "share_of_its_oxygens_on_Hf": 0.82}}, "Si_O_Si_bridges": 44, "oxygens_on_one_Si": 8, "O_O_bonds": 0}, "structure_from_the_learned_potentials": {"cell_angstrom": [10.5, 10.5, 29.0], "elements": "O O O O O O Si O O O O Si O Si O O O O O O Si Si O O O Si O O Si Si O O Si O O O Si Si O O O Si O Si O Si O O O O O Si Si Si O O Si Si O Si O Si O Si O O O Si O O O Si O O O Hf O O O Hf Hf Hf O O O Hf Hf O O O O O O O O O O O Hf O O Hf O Hf O Hf O O Hf Hf O O Hf O O Hf Hf Hf O O O O O Hf Hf Hf O O O O O O Hf O O O Hf Hf O O Hf Hf O O Ba Ba O Ba Ca O O Ba O O O Ca O O Ba Ba", "tags": "1000110101101101010001000110101111010011010010111001100011011011001000101211222212112122121222211111122121122121211221122221211112122112111222121111111111111111", "positions_angstrom": [[10.468, 5.982, 12.812], [0.661, 9.747, 7.995], [6.392, 0.08, 5.73], [7.056, 6.276, 7.62], [9.474, 1.138, 11.831], [6.573, 4.521, 9.595], [3.548, 4.322, 8.241], [1.164, 0.117, 12.942], [1.014, 5.761, 5.372], [1.776, 9.418, 10.547], [4.1, 7.282, 13.99], [2.032, 4.522, 5.671], [6.809, 6.048, 11.838], [7.184, 9.639, 9.671], [0.21, 8.219, 5.877], [8.768, 2.153, 9.359], [8.786, 9.761, 6.719], [3.56, 5.489, 9.364], [6.623, 9.384, 8.144], [3.448, 2.837, 8.889], [7.683, 5.137, 8.55], [4.433, 8.09, 12.672], [4.848, 4.446, 7.272], [6.923, 8.059, 5.794], [3.56, 4.6, 5.019], [10.402, 5.842, 9.295], [6.881, 3.435, 12.061], [0.083, 6.417, 7.783], [1.529, 10.321, 9.228], [8.781, 2.547, 7.744], [4.679, 4.653, 11.538], [2.265, 5.638, 11.753], [1.962, 9.472, 12.138], [3.565, 9.523, 12.554], [0.452, 0.403, 5.616], [0.243, 2.454, 13.888], [10.4, 6.648, 6.173], [6.131, 1.59, 6.297], [0.476, 4.469, 9.788], [8.356, 5.434, 14.296], [1.228, 3.154, 5.222], [1.026, 6.683, 11.804], [7.602, 1.926, 6.856], [0.953, 1.858, 6.183], [0.43, 7.027, 10.355], [5.069, 4.354, 5.665], [8.764, 5.797, 9.578], [6.035, 8.485, 12.715], [6.312, 0.175, 10.477], [2.431, 1.623, 6.792], [10.278, 2.245, 7.237], [10.293, 0.995, 13.349], [9.513, 0.93, 10.18], [3.51, 1.493, 7.984], [5.62, 2.829, 5.345], [5.017, 1.381, 7.45], [7.213, 7.625, 11.918], [6.291, 4.622, 11.198], [8.871, 6.285, 5.687], [3.649, 5.768, 10.94], [0.595, 1.025, 9.807], [7.275, 6.494, 6.028], [7.302, 8.182, 10.43], [9.338, 6.598, 13.868], [2.263, 4.556, 7.283], [8.531, 4.134, 7.612], [8.788, 10.089, 9.695], [10.399, 9.663, 6.549], [6.222, 5.468, 5.273], [3.064, 0.186, 8.794], [1.472, 8.009, 12.646], [7.186, 9.444, 6.609], [7.285, 0.871, 16.6], [4.035, 10.189, 23.969], [0.452, 9.086, 20.166], [0.41, 5.239, 18.759], [9.271, 2.543, 21.967], [7.531, 7.749, 23.923], [7.537, 10.192, 23.972], [5.782, 3.79, 23.551], [5.439, 3.143, 19.908], [7.534, 1.132, 22.446], [4.271, 3.036, 17.764], [7.858, 1.198, 20.364], [4.033, 2.496, 23.918], [9.245, 7.949, 19.804], [4.037, 6.376, 22.445], [9.284, 0.012, 22.158], [9.41, 4.012, 18.084], [4.032, 4.94, 23.977], [7.575, 9.046, 20.058], [2.277, 2.536, 21.966], [0.537, 4.936, 23.981], [9.279, 7.79, 21.966], [5.786, 0.013, 22.154], [0.529, 6.579, 20.329], [3.608, 4.121, 20.094], [1.879, 4.008, 18.055], [2.175, 2.687, 19.772], [7.612, 6.502, 20.242], [0.452, 3.854, 20.207], [5.787, 9.042, 23.544], [5.78, 2.54, 21.963], [3.688, 5.112, 18.162], [7.532, 4.941, 23.981], [9.232, 2.696, 19.835], [7.499, 3.758, 19.851], [0.527, 2.494, 23.922], [9.281, 3.791, 23.556], [6.04, 7.754, 19.497], [5.786, 5.261, 22.161], [6.019, 1.623, 18.67], [7.534, 6.38, 22.451], [4.07, 7.158, 19.903], [4.935, 2.384, 15.011], [2.288, 9.038, 23.544], [0.538, 6.374, 22.449], [7.498, 0.143, 18.712], [9.354, 0.363, 14.48], [2.293, 7.785, 21.959], [7.527, 2.498, 23.924], [4.041, 7.747, 23.917], [9.286, 5.264, 22.169], [2.134, 7.855, 19.778], [4.034, 1.127, 22.444], [7.628, 5.248, 18.354], [3.653, 5.32, 16.206], [2.03, 6.518, 18.228], [0.535, 1.309, 20.324], [0.543, 7.744, 23.916], [7.132, 3.934, 16.665], [2.286, 5.258, 22.159], [9.285, 9.043, 23.549], [6.738, 7.014, 17.76], [2.236, 9.276, 18.364], [0.535, 10.185, 23.974], [5.924, 2.402, 16.718], [0.501, 0.028, 18.748], [5.613, 4.983, 18.853], [2.282, 0.01, 22.155], [0.533, 1.126, 22.448], [2.283, 3.79, 23.551], [3.909, 1.531, 20.317], [5.787, 7.789, 21.959], [5.788, 5.195, 14.53], [9.524, 3.823, 11.782], [9.41, 1.381, 18.247], [8.161, 8.907, 15.769], [3.978, 0.295, 18.497], [9.289, 9.381, 18.171], [4.199, 7.268, 11.266], [5.656, 1.208, 12.489], [8.488, 7.731, 12.932], [1.932, 1.37, 18.125], [10.108, 7.388, 15.028], [9.066, 2.326, 16.166], [5.752, 9.466, 18.44], [9.382, 6.548, 18.297], [2.479, 2.894, 15.753], [2.129, 7.421, 15.635]]}, "structure_after_r2SCAN": {"cell_angstrom": [10.5, 10.5, 29.0], "elements": "O O O O O O Si O O O O Si O Si O O O O O O Si Si O O O Si O O Si Si O O Si O O O Si Si O O O Si O Si O Si O O O O O Si Si Si O O Si Si O Si O Si O Si O O O Si O O O Si O O O Hf O O O Hf Hf Hf O O O Hf Hf O O O O O O O O O O O Hf O O Hf O Hf O Hf O O Hf Hf O O Hf O O Hf Hf Hf O O O O O Hf Hf Hf O O O O O O Hf O O O Hf Hf O O Hf Hf O O Ba Ba O Ba Ca O O Ba O O O Ca O O Ba Ba", "tags": "1000110101101101010001000110101111010011010010111001100011011011001000101211222212112122121222211111122121122121211221122221211112122112111222121111111111111111", "positions_angstrom": [[10.524, 5.804, 12.785], [0.661, 9.747, 7.995], [6.392, 0.08, 5.73], [7.056, 6.276, 7.62], [9.324, 1.004, 11.694], [6.58, 4.433, 9.534], [3.548, 4.322, 8.241], [1.017, -0.043, 12.888], [1.014, 5.761, 5.372], [1.778, 9.351, 10.516], [4.173, 7.256, 13.982], [2.032, 4.522, 5.671], [6.746, 5.924, 11.732], [7.196, 9.567, 9.651], [0.21, 8.219, 5.877], [8.745, 2.089, 9.323], [8.786, 9.761, 6.719], [3.561, 5.507, 9.332], [6.623, 9.384, 8.144], [3.448, 2.837, 8.889], [7.683, 5.137, 8.55], [4.445, 8.044, 12.644], [4.848, 4.446, 7.272], [6.923, 8.059, 5.794], [3.56, 4.6, 5.019], [10.396, 5.802, 9.275], [6.892, 3.307, 11.995], [0.083, 6.417, 7.783], [1.542, 10.294, 9.227], [8.781, 2.547, 7.744], [4.658, 4.542, 11.469], [2.288, 5.526, 11.73], [1.945, 9.371, 12.109], [3.535, 9.442, 12.544], [0.452, 0.403, 5.616], [-0.148, 2.134, 13.885], [10.4, 6.648, 6.173], [6.131, 1.59, 6.297], [0.452, 4.409, 9.732], [8.286, 5.278, 14.108], [1.228, 3.154, 5.222], [1.041, 6.559, 11.775], [7.602, 1.926, 6.856], [0.953, 1.858, 6.183], [0.447, 6.952, 10.345], [5.069, 4.354, 5.665], [8.761, 5.778, 9.583], [6.075, 8.379, 12.636], [6.386, 0.095, 10.508], [2.431, 1.623, 6.792], [10.278, 2.245, 7.237], [10.038, 0.694, 13.192], [9.484, 0.829, 10.067], [3.51, 1.493, 7.984], [5.62, 2.829, 5.345], [5.017, 1.381, 7.45], [7.198, 7.472, 11.785], [6.264, 4.47, 11.134], [8.871, 6.285, 5.687], [3.668, 5.705, 10.917], [0.584, 0.982, 9.81], [7.275, 6.494, 6.028], [7.283, 8.073, 10.32], [9.304, 6.427, 13.735], [2.263, 4.556, 7.283], [8.531, 4.134, 7.612], [8.813, 9.971, 9.579], [10.399, 9.663, 6.549], [6.222, 5.468, 5.273], [3.064, 0.186, 8.794], [1.475, 7.893, 12.602], [7.186, 9.444, 6.609], [6.859, 0.362, 16.016], [3.587, 9.622, 23.392], [0.018, 8.566, 19.594], [0.002, 4.697, 18.207], [8.823, 1.976, 21.39], [7.083, 7.182, 23.346], [7.089, 9.625, 23.394], [5.334, 3.223, 22.974], [5.007, 2.625, 19.349], [7.086, 0.565, 21.869], [3.96, 2.627, 17.312], [7.424, 0.636, 19.803], [3.585, 1.929, 23.341], [8.805, 7.412, 19.248], [3.589, 5.809, 21.868], [8.836, -0.555, 21.58], [9.016, 3.457, 17.544], [3.584, 4.372, 23.4], [7.09, 8.468, 19.476], [1.829, 1.969, 21.389], [0.09, 4.369, 23.404], [8.831, 7.223, 21.388], [5.338, -0.554, 21.577], [0.084, 6.048, 19.769], [3.199, 3.594, 19.598], [1.515, 3.503, 17.529], [1.759, 2.154, 19.209], [7.198, 5.956, 19.657], [0.028, 3.315, 19.653], [5.339, 8.474, 22.966], [5.332, 1.973, 21.386], [3.29, 4.683, 17.723], [7.084, 4.374, 23.404], [8.81, 2.142, 19.284], [7.064, 3.183, 19.25], [0.08, 1.927, 23.344], [8.833, 3.224, 22.978], [5.601, 7.134, 18.859], [5.338, 4.694, 21.584], [5.563, 1.026, 18.136], [7.086, 5.812, 21.874], [3.618, 6.609, 19.271], [4.617, 1.895, 14.535], [1.84, 8.471, 22.967], [0.09, 5.806, 21.872], [7.046, -0.421, 18.181], [8.931, -0.025, 14.093], [1.845, 7.218, 21.382], [7.079, 1.931, 23.347], [3.593, 7.18, 23.34], [8.838, 4.697, 21.592], [1.675, 7.337, 19.236], [3.586, 0.56, 21.866], [7.253, 4.717, 17.808], [3.359, 4.939, 15.784], [1.581, 6.011, 17.711], [0.11, 0.766, 19.747], [0.095, 7.177, 23.338], [6.776, 3.424, 16.149], [1.838, 4.691, 21.582], [8.837, 8.476, 22.972], [6.349, 6.442, 17.084], [1.819, 8.74, 17.792], [0.088, 9.618, 23.397], [5.553, 1.902, 16.232], [0.071, -0.5, 18.174], [5.227, 4.598, 18.4], [1.834, -0.557, 21.578], [0.085, 0.559, 21.871], [1.836, 3.223, 22.974], [3.462, 0.977, 19.736], [5.339, 7.222, 21.382], [5.604, 5.013, 14.368], [9.491, 3.695, 11.709], [8.964, 0.827, 17.713], [7.616, 8.369, 15.376], [3.567, -0.251, 17.916], [8.834, 8.844, 17.654], [4.192, 7.204, 11.257], [6.359, 0.857, 12.764], [8.523, 7.539, 12.716], [1.511, 0.847, 17.55], [9.957, 7.276, 14.906], [8.748, 1.902, 15.749], [5.311, 8.86, 17.806], [8.96, 5.999, 17.762], [2.203, 2.542, 15.186], [1.977, 7.216, 15.397]]}, "run_times": ["melt and quench of 2 cells with the learned potential PET-MAD, 64 runs (160 atoms): 2,040 to 4,809 s each on 4 vCPUs (AMD EPYC, Intel Xeon).", "r²SCAN relaxation, 128 runs (160 atoms): 93 to 1,182 s each on 16 vCPUs (AMD EPYC, Intel Xeon).", "HSE06 single point, 4 runs (160 atoms): 399 to 710 s each on 16 vCPUs (AMD EPYC, Intel Xeon)."]}